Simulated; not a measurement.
{"material": "amorphous Ga₀.₈La₀.₂O₁.₀₉N₀.₂₇ on GaN", "family": "amorphous insulators on GaN and silicon carbide", "design": {"channel": "GaN", "host": "Ga", "guest": "La", "share": 0.2, "nitrogen": 0.2}, "what": "one periodic stack of amorphous Ga₀.₈La₀.₂O₁.₀₉N₀.₂₇ and GaN(0001), with two interfaces", "formula": "Ga164La11H18N137O66", "method": "Quenched from the melt with the learned potential PET-MAD, and partly relaxed in r²SCAN with the channel's inner planes held. The barriers use this stack's line-up, HSE06 edges for the channel, and dielectric-dependent PBE0 edges for the vibrating glass. The channel is two mirrored halves, whose backs are capped with hydrogen and face each other across a gap.", "check_against_measurements": {"summary": "Barriers for holes were compared with 18 photoemission values from three groups, mostly of simple oxides on GaN. A change of insulator within one group's values was 0.63 eV off, against 1.03 eV for predicting no change, but among the metal oxides alone it was hardly better than predicting no change. Barriers for electrons failed the same check (1.6 eV off, no better than no change), and oxynitrides, the interface's own dipole and the other properties are unchecked.", "properties": {"barrier for holes": {"bar": "missed, with an error in a change of 0.63 eV, where 0.5 was allowed and predicting no change gives 1.03", "least_change_taken_as_resolved": "0.65 eV"}}, "failed": {"barrier for electrons": "an error in a change of 1.63 eV, against a bar of 0.50 and 1.60 for predicting no change"}}, "known_limit": "Against 12 measured cases on GaN and SiC, ten of this method's conduction edges were within about 0.8 eV, as often high as low. MgO's was about 3 eV too low, and that of an oxide of Al and Ti 1.5 eV too high. So a change in the barrier for electrons between insulators was no better than predicting none.", "caveats": ["By our own rule, a cell is partly crystallised if its cations' strongest Bragg peak is over half a perfect crystal's. Glassy ones have 0.15 to 0.4 of it, and some lie between.", "The hybrid's gaps of these glasses can miss those of real films by about 2 eV either way. Silica's is 9.9 eV against a measured 8.9 (Afanas'ev and Stesmans, 2000), and MgO's barriers on GaN are 2.3 eV for holes and 0.1 for electrons, against a measured 1.2 and 2.8 (Supardan and colleagues, 2019)."], "against_photoemission": "This very pair wasn't compared. In the check's Ga₂O₃ on GaN, the insulator's conduction edge over the channel's valence edge is 0.38 eV below one group's measured value, and the barrier for holes is within 0.1 eV of one group's measured value. Nitrogen moves the valence edge, and this design may miss by another amount.", "quench_ps": 13.8, "partly_crystallised": false, "strongest_bragg_peak_of_the_cations": 0.195, "barriers_ev": {"electrons": 0.473, "holes": 0.358}, "r2scan_gap_at_one_k_point_ev": 1.979, "largest_force_left_ev_angstrom": 0.121, "structure_from_learned_potential": {"lattice_angstrom": [[9.567, 5.524, 0.0], [-9.567, 5.524, 0.0], [0.0, 0.0, 48.677]], "sites_fractional": [["Ga", 0.0048, 0.4997, 0.5739], ["Ga", 0.1582, 0.828, 0.5756], ["Ga", 0.9967, 0.9972, 0.5735], ["Ga", 0.1628, 0.3243, 0.5762], ["Ga", 0.3316, 0.6623, 0.5771], ["Ga", 0.331, 0.1628, 0.5743], ["Ga", 0.4972, 0.4962, 0.5773], ["Ga", 0.6667, 0.832, 0.5786], ["Ga", 0.4948, 0.9943, 0.576], ["Ga", 0.6618, 0.3288, 0.5772], ["Ga", 0.8283, 0.66, 0.5744], ["Ga", 0.8268, 0.1675, 0.5775], ["N", 0.1688, 0.6675, 0.5628], ["N", 0.3292, 0.9947, 0.5631], ["N", 0.166, 0.163, 0.5618], ["N", 0.3301, 0.4944, 0.5638], ["N", 0.4976, 0.8295, 0.5643], ["N", 0.4984, 0.3316, 0.5632], ["N", 0.6611, 0.663, 0.5635], ["N", 0.828, 0.0009, 0.5635], ["N", 0.66, 0.162, 0.5635], ["N", 0.8324, 0.4933, 0.5628], ["N", 0.9939, 0.8282, 0.562], ["N", 0.9979, 0.3281, 0.563], ["Ga", 0.1677, 0.6672, 0.5227], ["Ga", 0.333, 0.9992, 0.5229], ["Ga", 0.1669, 0.1669, 0.5222], ["Ga", 0.3332, 0.4994, 0.5234], ["Ga", 0.5002, 0.8329, 0.5237], ["Ga", 0.5005, 0.334, 0.5231], ["Ga", 0.6653, 0.6664, 0.5233], ["Ga", 0.8316, 0.0, 0.5233], ["Ga", 0.6663, 0.1664, 0.5233], ["Ga", 0.833, 0.4988, 0.5228], ["Ga", 0.9994, 0.8326, 0.5223], ["Ga", 0.9995, 0.3317, 0.5229], ["N", 0.0, 0.5, 0.5099], ["N", 0.1667, 0.8333, 0.5099], ["N", 0.0, 0.0, 0.5099], ["N", 0.1667, 0.3333, 0.5099], ["N", 0.3333, 0.6667, 0.5099], ["N", 0.3333, 0.1667, 0.5099], ["N", 0.5, 0.5, 0.5099], ["N", 0.6667, 0.8333, 0.5099], ["N", 0.5, 0.0, 0.5099], ["N", 0.6667, 0.3333, 0.5099], ["N", 0.8333, 0.6667, 0.5099], ["N", 0.8333, 0.1667, 0.5099], ["Ga", 0.0, 0.5, 0.4697], ["Ga", 0.1667, 0.8333, 0.4697], ["Ga", 0.0, 0.0, 0.4697], ["Ga", 0.1667, 0.3333, 0.4697], ["Ga", 0.3333, 0.6667, 0.4697], ["Ga", 0.3333, 0.1667, 0.4697], ["Ga", 0.5, 0.5, 0.4697], ["Ga", 0.6667, 0.8333, 0.4697], ["Ga", 0.5, 0.0, 0.4697], ["Ga", 0.6667, 0.3333, 0.4697], ["Ga", 0.8333, 0.6667, 0.4697], ["Ga", 0.8333, 0.1667, 0.4697], ["N", 0.1667, 0.6667, 0.4565], ["N", 0.3333, 1.0, 0.4565], ["N", 0.1667, 0.1667, 0.4565], ["N", 0.3333, 0.5, 0.4565], ["N", 0.5, 0.8333, 0.4565], ["N", 0.5, 0.3333, 0.4565], ["N", 0.6667, 0.6667, 0.4565], ["N", 0.8333, 1.0, 0.4565], ["N", 0.6667, 0.1667, 0.4565], ["N", 0.8333, 0.5, 0.4565], ["N", 0.0, 0.8333, 0.4565], ["N", 1.0, 0.3333, 0.4565], ["Ga", 0.1667, 0.6667, 0.4163], ["Ga", 0.3333, 1.0, 0.4163], ["Ga", 0.1667, 0.1667, 0.4163], ["Ga", 0.3333, 0.5, 0.4163], ["Ga", 0.5, 0.8333, 0.4163], ["Ga", 0.5, 0.3333, 0.4163], ["Ga", 0.6667, 0.6667, 0.4163], ["Ga", 0.8333, 1.0, 0.4163], ["Ga", 0.6667, 0.1667, 0.4163], ["Ga", 0.8333, 0.5, 0.4163], ["Ga", 0.0, 0.8333, 0.4163], ["Ga", 1.0, 0.3333, 0.4163], ["N", 0.0, 0.5, 0.4032], ["N", 0.1667, 0.8333, 0.4032], ["N", 0.0, 0.0, 0.4032], ["N", 0.1667, 0.3333, 0.4032], ["N", 0.3333, 0.6667, 0.4032], ["N", 0.3333, 0.1667, 0.4032], ["N", 0.5, 0.5, 0.4032], ["N", 0.6667, 0.8333, 0.4032], ["N", 0.5, 0.0, 0.4032], ["N", 0.6667, 0.3333, 0.4032], ["N", 0.8333, 0.6667, 0.4032], ["N", 0.8333, 0.1667, 0.4032], ["Ga", 0.0, 0.5, 0.363], ["Ga", 0.1667, 0.8333, 0.363], ["Ga", 0.0, 0.0, 0.363], ["Ga", 0.1667, 0.3333, 0.363], ["Ga", 0.3333, 0.6667, 0.363], ["Ga", 0.3333, 0.1667, 0.363], ["Ga", 0.5, 0.5, 0.363], ["Ga", 0.6667, 0.8333, 0.363], ["Ga", 0.5, 0.0, 0.363], ["Ga", 0.6667, 0.3333, 0.363], ["Ga", 0.8333, 0.6667, 0.363], ["Ga", 0.8333, 0.1667, 0.363], ["N", 0.1667, 0.6667, 0.3498], ["N", 0.3333, 1.0, 0.3498], ["N", 0.1667, 0.1667, 0.3498], ["N", 0.3333, 0.5, 0.3498], ["N", 0.5, 0.8333, 0.3498], ["N", 0.5, 0.3333, 0.3498], ["N", 0.6667, 0.6667, 0.3498], ["N", 0.8333, 1.0, 0.3498], ["N", 0.6667, 0.1667, 0.3498], ["N", 0.8333, 0.5, 0.3498], ["N", 0.0, 0.8333, 0.3498], ["N", 1.0, 0.3333, 0.3498], ["H", 0.3333, 1.0, 0.3289], ["H", 0.1667, 0.1667, 0.3289], ["H", 0.3333, 0.5, 0.3289], ["H", 0.5, 0.8333, 0.3289], ["H", 0.6667, 0.6667, 0.3289], ["H", 0.6667, 0.1667, 0.3289], ["H", 0.8333, 0.5, 0.3289], ["H", 0.0, 0.8333, 0.3289], ["H", 1.0, 0.3333, 0.3289], ["Ga", 0.0063, 0.504, 0.0001], ["Ga", 0.1709, 0.8371, 0.0012], ["Ga", 0.003, 0.0021, 0.0011], ["Ga", 0.1725, 0.3359, 0.0026], ["Ga", 0.3403, 0.6711, 0.0005], ["Ga", 0.3342, 0.1667, 0.0029], ["Ga", 0.5067, 0.5024, 0.0007], ["Ga", 0.6729, 0.8372, 0.0006], ["Ga", 0.509, 0.0038, 0.0005], ["Ga", 0.6716, 0.3341, 0.9984], ["Ga", 0.8376, 0.6671, 0.9991], ["Ga", 0.8397, 0.1727, 0.9975], ["N", 0.1722, 0.6694, 0.0133], ["N", 0.3391, 0.0025, 0.014], ["N", 0.1688, 0.168, 0.0145], ["N", 0.3407, 0.5043, 0.0131], ["N", 0.5056, 0.835, 0.0138], ["N", 0.5044, 0.3343, 0.013], ["N", 0.6709, 0.6688, 0.0128], ["N", 0.837, 0.0054, 0.0131], ["N", 0.6749, 0.1719, 0.0128], ["N", 0.8376, 0.5, 0.0127], ["N", 0.0023, 0.8341, 0.0137], ["N", 0.0049, 0.3367, 0.013], ["Ga", 0.1672, 0.6668, 0.0535], ["Ga", 0.3342, 0.9998, 0.0538], ["Ga", 0.1664, 0.1662, 0.0543], ["Ga", 0.3348, 0.5011, 0.0536], ["Ga", 0.5009, 0.8338, 0.0536], ["Ga", 0.5016, 0.3338, 0.0534], ["Ga", 0.6678, 0.6675, 0.0532], ["Ga", 0.8338, 0.0014, 0.0531], ["Ga", 0.6684, 0.1678, 0.0529], ["Ga", 0.8338, 0.5, 0.0529], ["Ga", 0.9999, 0.833, 0.0534], ["Ga", 0.9994, 0.3332, 0.0533], ["N", 0.0, 0.5, 0.0665], ["N", 0.1667, 0.8333, 0.0665], ["N", 0.0, 0.0, 0.0665], ["N", 0.1667, 0.3333, 0.0665], ["N", 0.3333, 0.6667, 0.0665], ["N", 0.3333, 0.1667, 0.0665], ["N", 0.5, 0.5, 0.0665], ["N", 0.6667, 0.8333, 0.0665], ["N", 0.5, 0.0, 0.0665], ["N", 0.6667, 0.3333, 0.0665], ["N", 0.8333, 0.6667, 0.0665], ["N", 0.8333, 0.1667, 0.0665], ["Ga", 0.0, 0.5, 0.1067], ["Ga", 0.1667, 0.8333, 0.1067], ["Ga", 0.0, 0.0, 0.1067], ["Ga", 0.1667, 0.3333, 0.1067], ["Ga", 0.3333, 0.6667, 0.1067], ["Ga", 0.3333, 0.1667, 0.1067], ["Ga", 0.5, 0.5, 0.1067], ["Ga", 0.6667, 0.8333, 0.1067], ["Ga", 0.5, 0.0, 0.1067], ["Ga", 0.6667, 0.3333, 0.1067], ["Ga", 0.8333, 0.6667, 0.1067], ["Ga", 0.8333, 0.1667, 0.1067], ["N", 0.1667, 0.6667, 0.1199], ["N", 0.3333, 1.0, 0.1199], ["N", 0.1667, 0.1667, 0.1199], ["N", 0.3333, 0.5, 0.1199], ["N", 0.5, 0.8333, 0.1199], ["N", 0.5, 0.3333, 0.1199], ["N", 0.6667, 0.6667, 0.1199], ["N", 0.8333, 1.0, 0.1199], ["N", 0.6667, 0.1667, 0.1199], ["N", 0.8333, 0.5, 0.1199], ["N", 0.0, 0.8333, 0.1199], ["N", 1.0, 0.3333, 0.1199], ["Ga", 0.1667, 0.6667, 0.1601], ["Ga", 0.3333, 1.0, 0.1601], ["Ga", 0.1667, 0.1667, 0.1601], ["Ga", 0.3333, 0.5, 0.1601], ["Ga", 0.5, 0.8333, 0.1601], ["Ga", 0.5, 0.3333, 0.1601], ["Ga", 0.6667, 0.6667, 0.1601], ["Ga", 0.8333, 1.0, 0.1601], ["Ga", 0.6667, 0.1667, 0.1601], ["Ga", 0.8333, 0.5, 0.1601], ["Ga", 0.0, 0.8333, 0.1601], ["Ga", 1.0, 0.3333, 0.1601], ["N", 0.0, 0.5, 0.1732], ["N", 0.1667, 0.8333, 0.1732], ["N", 0.0, 0.0, 0.1732], ["N", 0.1667, 0.3333, 0.1732], ["N", 0.3333, 0.6667, 0.1732], ["N", 0.3333, 0.1667, 0.1732], ["N", 0.5, 0.5, 0.1732], ["N", 0.6667, 0.8333, 0.1732], ["N", 0.5, 0.0, 0.1732], ["N", 0.6667, 0.3333, 0.1732], ["N", 0.8333, 0.6667, 0.1732], ["N", 0.8333, 0.1667, 0.1732], ["Ga", 0.0, 0.5, 0.2134], ["Ga", 0.1667, 0.8333, 0.2134], ["Ga", 0.0, 0.0, 0.2134], ["Ga", 0.1667, 0.3333, 0.2134], ["Ga", 0.3333, 0.6667, 0.2134], ["Ga", 0.3333, 0.1667, 0.2134], ["Ga", 0.5, 0.5, 0.2134], ["Ga", 0.6667, 0.8333, 0.2134], ["Ga", 0.5, 0.0, 0.2134], ["Ga", 0.6667, 0.3333, 0.2134], ["Ga", 0.8333, 0.6667, 0.2134], ["Ga", 0.8333, 0.1667, 0.2134], ["N", 0.1667, 0.6667, 0.2266], ["N", 0.3333, 1.0, 0.2266], ["N", 0.1667, 0.1667, 0.2266], ["N", 0.3333, 0.5, 0.2266], ["N", 0.5, 0.8333, 0.2266], ["N", 0.5, 0.3333, 0.2266], ["N", 0.6667, 0.6667, 0.2266], ["N", 0.8333, 1.0, 0.2266], ["N", 0.6667, 0.1667, 0.2266], ["N", 0.8333, 0.5, 0.2266], ["N", 0.0, 0.8333, 0.2266], ["N", 1.0, 0.3333, 0.2266], ["H", 0.3333, 1.0, 0.2475], ["H", 0.1667, 0.1667, 0.2475], ["H", 0.3333, 0.5, 0.2475], ["H", 0.5, 0.8333, 0.2475], ["H", 0.6667, 0.6667, 0.2475], ["H", 0.6667, 0.1667, 0.2475], ["H", 0.8333, 0.5, 0.2475], ["H", 0.0, 0.8333, 0.2475], ["H", 1.0, 0.3333, 0.2475], ["Ga", 0.4887, 0.8744, 0.8251], ["O", 0.6162, 0.0003, 0.8495], ["O", 0.3493, 0.6898, 0.9614], ["O", 0.3374, 0.7418, 0.6803], ["La", 0.5874, 0.6059, 0.8089], ["Ga", 0.684, 0.4953, 0.6324], ["O", 0.1888, 0.3408, 0.9641], ["O", 0.4043, 0.666, 0.7849], ["Ga", 0.0726, 0.3037, 0.8266], ["O", 0.5315, 0.8693, 0.9101], ["Ga", 0.7099, 0.1726, 0.7026], ["O", 0.4519, 0.5774, 0.8936], ["Ga", 0.144, 0.0859, 0.9387], ["O", 0.7457, 0.2715, 0.8793], ["O", 0.3166, 0.2362, 0.7376], ["O", 0.2173, 0.7322, 0.9113], ["O", 0.9513, 0.5739, 0.8205], ["O", 0.1021, 0.1345, 0.8714], ["O", 0.0372, 0.6856, 0.6936], ["N", 0.8348, 0.6598, 0.9606], ["Ga", 0.3096, 0.9876, 0.6268], ["Ga", 0.8429, 0.0094, 0.9471], ["Ga", 0.7314, 0.671, 0.6949], ["Ga", 0.5109, 0.8489, 0.9467], ["La", 0.5142, 0.6972, 0.6471], ["O", 0.9066, 0.0296, 0.6566], ["O", 0.5797, 0.1668, 0.7282], ["N", 0.8614, 0.1863, 0.9575], ["O", 0.2768, 0.7553, 0.8334], ["O", 0.8142, 0.8329, 0.8012], ["O", 0.5096, 0.4848, 0.9613], ["N", 0.5112, 0.0076, 0.962], ["N", 0.1238, 0.4459, 0.7994], ["N", 0.9015, 0.8465, 0.697], ["N", 0.6694, 0.3276, 0.6166], ["Ga", 0.3239, 0.3053, 0.6295], ["N", 0.1729, 0.8424, 0.9616], ["O", 0.2709, 0.9998, 0.8708], ["Ga", 0.1775, 0.9304, 0.7809], ["O", 0.6742, 0.86, 0.962], ["Ga", 0.3144, 0.6337, 0.7104], ["O", 0.1806, 0.3972, 0.8577], ["O", 0.4796, 0.0004, 0.6158], ["N", 0.0567, 0.9625, 0.7539], ["O", 0.6891, 0.6216, 0.658], ["O", 0.6016, 0.139, 0.6706], ["Ga", 0.0948, 0.752, 0.8324], ["O", 0.8437, 0.4857, 0.655], ["N", 0.8866, 0.3345, 0.7038], ["La", 0.6513, 0.8255, 0.8783], ["O", 0.4504, 0.7964, 0.7323], ["Ga", 0.9382, 0.423, 0.8005], ["O", 0.342, 0.0942, 0.7877], ["O", 0.8738, 0.8813, 0.8584], ["O", 0.6711, 0.3434, 0.9601], ["O", 0.0329, 0.503, 0.6126], ["O", 0.0463, 0.6979, 0.8688], ["Ga", 0.5327, 0.4776, 0.8826], ["O", 0.4354, 0.2997, 0.869], ["O", 0.5195, 0.9593, 0.7913], ["La", 0.3022, 0.4228, 0.7645], ["N", 0.104, 0.9074, 0.8171], ["Ga", 0.0329, 0.8368, 0.7199], ["O", 0.4907, 0.4709, 0.617], ["N", 0.0684, 0.9149, 0.9142], ["O", 0.3873, 0.3889, 0.8053], ["La", 0.5648, 0.2194, 0.7768], ["O", 0.5917, 0.7192, 0.6954], ["Ga", 0.1861, 0.6858, 0.9479], ["Ga", 0.1607, 0.8435, 0.8921], ["Ga", 0.224, 0.8141, 0.6849], ["O", 0.6488, 0.2848, 0.8229], ["Ga", 0.96, 0.9467, 0.8245], ["O", 0.6342, 0.4667, 0.7712], ["N", 0.826, 0.1923, 0.6185], ["O", 0.7019, 0.7775, 0.7499], ["Ga", 0.2242, 0.3453, 0.6867], ["La", 0.6684, 0.1913, 0.9245], ["N", 0.1571, 0.3068, 0.6164], ["Ga", 0.1746, 0.4803, 0.6293], ["Ga", 0.7779, 0.5145, 0.7482], ["N", 0.9916, 0.9886, 0.9621], ["O", 0.8871, 0.2759, 0.827], ["O", 0.3397, 0.2976, 0.6671], ["O", 0.09, 0.1642, 0.7013], ["La", 0.8066, 0.4907, 0.8608], ["O", 0.1499, 0.8422, 0.6132], ["O", 0.2617, 0.9671, 0.663], ["La", 0.2914, 0.1705, 0.8296], ["Ga", 0.6333, 0.8432, 0.7235], ["Ga", 0.3464, 0.3503, 0.9472], ["O", 0.2287, 0.9186, 0.7161], ["O", 0.845, 0.9933, 0.9093], ["Ga", 0.8615, 0.3834, 0.627], ["Ga", 0.6367, 0.1457, 0.6334], ["Ga", 0.8707, 0.8507, 0.7656], ["O", 0.4286, 0.1038, 0.9184], ["O", 0.3322, 0.1571, 0.6133], ["Ga", 0.3507, 0.0076, 0.9508], ["O", 0.8213, 0.6449, 0.6117], ["Ga", 0.0669, 0.6299, 0.7563], ["Ga", 0.7093, 0.1885, 0.8445], ["O", 0.0911, 0.3929, 0.9109], ["O", 0.7477, 0.5212, 0.7102], ["Ga", 0.9695, 0.1458, 0.6272], ["O", 0.1513, 0.5562, 0.7335], ["La", 0.2846, 0.6218, 0.8772], ["N", 0.8997, 0.439, 0.7625], ["N", 0.2146, 0.7701, 0.7765], ["Ga", 0.2405, 0.6335, 0.8033], ["O", 0.9954, 0.007, 0.6107], ["O", 0.9381, 0.6969, 0.7496], ["O", 0.654, 0.5755, 0.8538], ["O", 0.0484, 0.5108, 0.9615], ["O", 0.312, 0.1564, 0.9637], ["Ga", 0.1526, 0.2948, 0.8902], ["Ga", 0.9063, 0.0203, 0.6931], ["Ga", 0.9774, 0.9742, 0.8885], ["O", 0.6592, 0.4693, 0.9079], ["Ga", 0.9856, 0.3626, 0.736], ["Ga", 0.3413, 0.156, 0.8931], ["O", 0.4951, 0.7233, 0.8401], ["Ga", 0.4055, 0.822, 0.7668], ["La", 0.9454, 0.8307, 0.6418], ["N", 0.2582, 0.245, 0.916], ["O", 0.6619, 0.8242, 0.6159], ["La", 0.3969, 0.152, 0.7003], ["Ga", 0.9877, 0.8155, 0.9478], ["Ga", 0.1241, 0.1416, 0.7385], ["Ga", 0.6853, 0.5076, 0.9449], ["O", 0.325, 0.4747, 0.7141], ["O", 0.3274, 0.6374, 0.6151], ["O", 0.0642, 0.2636, 0.7515], ["O", 0.7545, 0.0252, 0.7108], ["O", 0.0649, 0.1408, 0.8161], ["Ga", 0.894, 0.4973, 0.6908], ["O", 0.1813, 0.4577, 0.6662], ["Ga", 0.0343, 0.3449, 0.9465]]}, "structure_after_r2scan": {"lattice_angstrom": [[9.567, 5.524, 0.0], [-9.567, 5.524, 0.0], [0.0, 0.0, 48.677]], "sites_fractional": [["Ga", 0.0031, 0.5001, 0.5745], ["Ga", 0.158, 0.8285, 0.5759], ["Ga", 0.9957, 0.9962, 0.574], ["Ga", 0.1613, 0.3246, 0.5766], ["Ga", 0.3311, 0.6624, 0.5771], ["Ga", 0.3301, 0.1636, 0.5745], ["Ga", 0.4961, 0.4963, 0.5777], ["Ga", 0.665, 0.8319, 0.5783], ["Ga", 0.4937, 0.9946, 0.576], ["Ga", 0.66, 0.3283, 0.5766], ["Ga", 0.8281, 0.6604, 0.5751], ["Ga", 0.8253, 0.1669, 0.5776], ["N", 0.1676, 0.6671, 0.563], ["N", 0.3284, 0.9956, 0.563], ["N", 0.1645, 0.163, 0.562], ["N", 0.3293, 0.4943, 0.5638], ["N", 0.4961, 0.8297, 0.564], ["N", 0.4967, 0.3321, 0.563], ["N", 0.6607, 0.6627, 0.5637], ["N", 0.8276, 0.0007, 0.5635], ["N", 0.6592, 0.1614, 0.5631], ["N", 0.8319, 0.4941, 0.5629], ["N", 0.9932, 0.8279, 0.5622], ["N", 0.9968, 0.3289, 0.5632], ["Ga", 0.1675, 0.6671, 0.523], ["Ga", 0.333, 0.9994, 0.5229], ["Ga", 0.1666, 0.1668, 0.5225], ["Ga", 0.3332, 0.4991, 0.5236], ["Ga", 0.4998, 0.8328, 0.5237], ["Ga", 0.5001, 0.3341, 0.5231], ["Ga", 0.6653, 0.6663, 0.5236], ["Ga", 0.8316, 0.0002, 0.5235], ["Ga", 0.6661, 0.1661, 0.5232], ["Ga", 0.8331, 0.4992, 0.523], ["Ga", 0.9992, 0.8325, 0.5226], ["Ga", 0.9995, 0.332, 0.5232], ["N", 0.0, 0.5, 0.5099], ["N", 0.1667, 0.8333, 0.5099], ["N", 0.0, 0.0, 0.5099], ["N", 0.1667, 0.3333, 0.5099], ["N", 0.3333, 0.6667, 0.5099], ["N", 0.3333, 0.1667, 0.5099], ["N", 0.5, 0.5, 0.5099], ["N", 0.6667, 0.8333, 0.5099], ["N", 0.5, 0.0, 0.5099], ["N", 0.6667, 0.3333, 0.5099], ["N", 0.8333, 0.6667, 0.5099], ["N", 0.8333, 0.1667, 0.5099], ["Ga", 0.0, 0.5, 0.4697], ["Ga", 0.1667, 0.8333, 0.4697], ["Ga", 0.0, 0.0, 0.4697], ["Ga", 0.1667, 0.3333, 0.4697], ["Ga", 0.3333, 0.6667, 0.4697], ["Ga", 0.3333, 0.1667, 0.4697], ["Ga", 0.5, 0.5, 0.4697], ["Ga", 0.6667, 0.8333, 0.4697], ["Ga", 0.5, 0.0, 0.4697], ["Ga", 0.6667, 0.3333, 0.4697], ["Ga", 0.8333, 0.6667, 0.4697], ["Ga", 0.8333, 0.1667, 0.4697], ["N", 0.1667, 0.6667, 0.4565], ["N", 0.3333, 1.0, 0.4565], ["N", 0.1667, 0.1667, 0.4565], ["N", 0.3333, 0.5, 0.4565], ["N", 0.5, 0.8333, 0.4565], ["N", 0.5, 0.3333, 0.4565], ["N", 0.6667, 0.6667, 0.4565], ["N", 0.8333, 1.0, 0.4565], ["N", 0.6667, 0.1667, 0.4565], ["N", 0.8333, 0.5, 0.4565], ["N", 0.0, 0.8333, 0.4565], ["N", 1.0, 0.3333, 0.4565], ["Ga", 0.1667, 0.6667, 0.4163], ["Ga", 0.3333, 1.0, 0.4163], ["Ga", 0.1667, 0.1667, 0.4163], ["Ga", 0.3333, 0.5, 0.4163], ["Ga", 0.5, 0.8333, 0.4163], ["Ga", 0.5, 0.3333, 0.4163], ["Ga", 0.6667, 0.6667, 0.4163], ["Ga", 0.8333, 1.0, 0.4163], ["Ga", 0.6667, 0.1667, 0.4163], ["Ga", 0.8333, 0.5, 0.4163], ["Ga", 0.0, 0.8333, 0.4163], ["Ga", 1.0, 0.3333, 0.4163], ["N", 0.0, 0.5, 0.4032], ["N", 0.1667, 0.8333, 0.4032], ["N", 0.0, 0.0, 0.4032], ["N", 0.1667, 0.3333, 0.4032], ["N", 0.3333, 0.6667, 0.4032], ["N", 0.3333, 0.1667, 0.4032], ["N", 0.5, 0.5, 0.4032], ["N", 0.6667, 0.8333, 0.4032], ["N", 0.5, 0.0, 0.4032], ["N", 0.6667, 0.3333, 0.4032], ["N", 0.8333, 0.6667, 0.4032], ["N", 0.8333, 0.1667, 0.4032], ["Ga", 0.0, 0.5, 0.363], ["Ga", 0.1667, 0.8333, 0.363], ["Ga", 0.0, 0.0, 0.363], ["Ga", 0.1667, 0.3333, 0.363], ["Ga", 0.3333, 0.6667, 0.363], ["Ga", 0.3333, 0.1667, 0.363], ["Ga", 0.5, 0.5, 0.363], ["Ga", 0.6667, 0.8333, 0.363], ["Ga", 0.5, 0.0, 0.363], ["Ga", 0.6667, 0.3333, 0.363], ["Ga", 0.8333, 0.6667, 0.363], ["Ga", 0.8333, 0.1667, 0.363], ["N", 0.1667, 0.6667, 0.3498], ["N", 0.3333, 1.0, 0.3498], ["N", 0.1667, 0.1667, 0.3498], ["N", 0.3333, 0.5, 0.3498], ["N", 0.5, 0.8333, 0.3498], ["N", 0.5, 0.3333, 0.3498], ["N", 0.6667, 0.6667, 0.3498], ["N", 0.8333, 1.0, 0.3498], ["N", 0.6667, 0.1667, 0.3498], ["N", 0.8333, 0.5, 0.3498], ["N", 0.0, 0.8333, 0.3498], ["N", 1.0, 0.3333, 0.3498], ["H", 0.3333, 1.0, 0.3289], ["H", 0.1667, 0.1667, 0.3289], ["H", 0.3333, 0.5, 0.3289], ["H", 0.5, 0.8333, 0.3289], ["H", 0.6667, 0.6667, 0.3289], ["H", 0.6667, 0.1667, 0.3289], ["H", 0.8333, 0.5, 0.3289], ["H", 0.0, 0.8333, 0.3289], ["H", 1.0, 0.3333, 0.3289], ["Ga", 0.0059, 0.5058, 0.9997], ["Ga", 0.1702, 0.8383, 0.001], ["Ga", 0.0024, 0.0034, 0.0009], ["Ga", 0.1712, 0.3378, 0.0024], ["Ga", 0.3405, 0.6728, 0.0003], ["Ga", 0.3331, 0.1687, 0.0029], ["Ga", 0.5062, 0.5037, 0.0004], ["Ga", 0.6724, 0.8385, 0.0007], ["Ga", 0.5071, 0.0058, 0.001], ["Ga", 0.6708, 0.3347, 0.9976], ["Ga", 0.8369, 0.6681, 0.9987], ["Ga", 0.8385, 0.1737, 0.9973], ["N", 0.1722, 0.6707, 0.0132], ["N", 0.3371, 0.004, 0.0142], ["N", 0.1677, 0.17, 0.0145], ["N", 0.3404, 0.5059, 0.013], ["N", 0.505, 0.8364, 0.0139], ["N", 0.5043, 0.3357, 0.0129], ["N", 0.6704, 0.6699, 0.0128], ["N", 0.8367, 0.0067, 0.0132], ["N", 0.6746, 0.1737, 0.0129], ["N", 0.837, 0.5008, 0.0124], ["N", 0.0016, 0.8351, 0.0137], ["N", 0.0039, 0.3385, 0.0129], ["Ga", 0.1671, 0.6669, 0.0533], ["Ga", 0.3338, 1.0, 0.0539], ["Ga", 0.1661, 0.1664, 0.0542], ["Ga", 0.3349, 0.5014, 0.0535], ["Ga", 0.5007, 0.8337, 0.0536], ["Ga", 0.5017, 0.3339, 0.0532], ["Ga", 0.6676, 0.6674, 0.0531], ["Ga", 0.8337, 0.0016, 0.0531], ["Ga", 0.6686, 0.1685, 0.0528], ["Ga", 0.8335, 0.4998, 0.0526], ["Ga", 0.9996, 0.833, 0.0533], ["Ga", 0.9992, 0.3335, 0.0531], ["N", 0.0, 0.5, 0.0665], ["N", 0.1667, 0.8333, 0.0665], ["N", 0.0, 0.0, 0.0665], ["N", 0.1667, 0.3333, 0.0665], ["N", 0.3333, 0.6667, 0.0665], ["N", 0.3333, 0.1667, 0.0665], ["N", 0.5, 0.5, 0.0665], ["N", 0.6667, 0.8333, 0.0665], ["N", 0.5, 0.0, 0.0665], ["N", 0.6667, 0.3333, 0.0665], ["N", 0.8333, 0.6667, 0.0665], ["N", 0.8333, 0.1667, 0.0665], ["Ga", 0.0, 0.5, 0.1067], ["Ga", 0.1667, 0.8333, 0.1067], ["Ga", 0.0, 0.0, 0.1067], ["Ga", 0.1667, 0.3333, 0.1067], ["Ga", 0.3333, 0.6667, 0.1067], ["Ga", 0.3333, 0.1667, 0.1067], ["Ga", 0.5, 0.5, 0.1067], ["Ga", 0.6667, 0.8333, 0.1067], ["Ga", 0.5, 0.0, 0.1067], ["Ga", 0.6667, 0.3333, 0.1067], ["Ga", 0.8333, 0.6667, 0.1067], ["Ga", 0.8333, 0.1667, 0.1067], ["N", 0.1667, 0.6667, 0.1199], ["N", 0.3333, 1.0, 0.1199], ["N", 0.1667, 0.1667, 0.1199], ["N", 0.3333, 0.5, 0.1199], ["N", 0.5, 0.8333, 0.1199], ["N", 0.5, 0.3333, 0.1199], ["N", 0.6667, 0.6667, 0.1199], ["N", 0.8333, 1.0, 0.1199], ["N", 0.6667, 0.1667, 0.1199], ["N", 0.8333, 0.5, 0.1199], ["N", 0.0, 0.8333, 0.1199], ["N", 1.0, 0.3333, 0.1199], ["Ga", 0.1667, 0.6667, 0.1601], ["Ga", 0.3333, 1.0, 0.1601], ["Ga", 0.1667, 0.1667, 0.1601], ["Ga", 0.3333, 0.5, 0.1601], ["Ga", 0.5, 0.8333, 0.1601], ["Ga", 0.5, 0.3333, 0.1601], ["Ga", 0.6667, 0.6667, 0.1601], ["Ga", 0.8333, 1.0, 0.1601], ["Ga", 0.6667, 0.1667, 0.1601], ["Ga", 0.8333, 0.5, 0.1601], ["Ga", 0.0, 0.8333, 0.1601], ["Ga", 1.0, 0.3333, 0.1601], ["N", 0.0, 0.5, 0.1732], ["N", 0.1667, 0.8333, 0.1732], ["N", 0.0, 0.0, 0.1732], ["N", 0.1667, 0.3333, 0.1732], ["N", 0.3333, 0.6667, 0.1732], ["N", 0.3333, 0.1667, 0.1732], ["N", 0.5, 0.5, 0.1732], ["N", 0.6667, 0.8333, 0.1732], ["N", 0.5, 0.0, 0.1732], ["N", 0.6667, 0.3333, 0.1732], ["N", 0.8333, 0.6667, 0.1732], ["N", 0.8333, 0.1667, 0.1732], ["Ga", 0.0, 0.5, 0.2134], ["Ga", 0.1667, 0.8333, 0.2134], ["Ga", 0.0, 0.0, 0.2134], ["Ga", 0.1667, 0.3333, 0.2134], ["Ga", 0.3333, 0.6667, 0.2134], ["Ga", 0.3333, 0.1667, 0.2134], ["Ga", 0.5, 0.5, 0.2134], ["Ga", 0.6667, 0.8333, 0.2134], ["Ga", 0.5, 0.0, 0.2134], ["Ga", 0.6667, 0.3333, 0.2134], ["Ga", 0.8333, 0.6667, 0.2134], ["Ga", 0.8333, 0.1667, 0.2134], ["N", 0.1667, 0.6667, 0.2266], ["N", 0.3333, 1.0, 0.2266], ["N", 0.1667, 0.1667, 0.2266], ["N", 0.3333, 0.5, 0.2266], ["N", 0.5, 0.8333, 0.2266], ["N", 0.5, 0.3333, 0.2266], ["N", 0.6667, 0.6667, 0.2266], ["N", 0.8333, 1.0, 0.2266], ["N", 0.6667, 0.1667, 0.2266], ["N", 0.8333, 0.5, 0.2266], ["N", 0.0, 0.8333, 0.2266], ["N", 1.0, 0.3333, 0.2266], ["H", 0.3333, 1.0, 0.2475], ["H", 0.1667, 0.1667, 0.2475], ["H", 0.3333, 0.5, 0.2475], ["H", 0.5, 0.8333, 0.2475], ["H", 0.6667, 0.6667, 0.2475], ["H", 0.6667, 0.1667, 0.2475], ["H", 0.8333, 0.5, 0.2475], ["H", 0.0, 0.8333, 0.2475], ["H", 1.0, 0.3333, 0.2475], ["Ga", 0.4878, 0.8865, 0.8252], ["O", 0.6161, 0.0117, 0.8496], ["O", 0.3523, 0.6945, 0.9612], ["O", 0.3352, 0.7519, 0.6797], ["La", 0.588, 0.6169, 0.8086], ["Ga", 0.6831, 0.4949, 0.6331], ["O", 0.1873, 0.345, 0.9641], ["O", 0.404, 0.6754, 0.7847], ["Ga", 0.067, 0.3113, 0.8261], ["O", 0.5658, 0.9196, 0.9126], ["Ga", 0.7082, 0.1838, 0.7022], ["O", 0.4559, 0.5997, 0.8934], ["Ga", 0.1428, 0.088, 0.9385], ["O", 0.7417, 0.2825, 0.8788], ["O", 0.3121, 0.2424, 0.7369], ["O", 0.2313, 0.7416, 0.9112], ["O", 0.9475, 0.5832, 0.8214], ["O", 0.1045, 0.1331, 0.8713], ["O", 0.025, 0.6908, 0.6826], ["N", 0.8347, 0.661, 0.9602], ["Ga", 0.3084, 0.9915, 0.6271], ["Ga", 0.8423, 0.0108, 0.9471], ["Ga", 0.7287, 0.677, 0.6952], ["Ga", 0.5137, 0.8573, 0.9475], ["La", 0.5113, 0.7012, 0.6472], ["O", 0.9032, 0.0285, 0.6566], ["O", 0.5778, 0.1771, 0.728], ["N", 0.8605, 0.1872, 0.9576], ["O", 0.2755, 0.7655, 0.8335], ["O", 0.8083, 0.855, 0.8031], ["O", 0.5086, 0.4855, 0.9612], ["N", 0.5062, 0.0099, 0.963], ["N", 0.1231, 0.4582, 0.8001], ["N", 0.8961, 0.8541, 0.6979], ["N", 0.6653, 0.3265, 0.6155], ["Ga", 0.3203, 0.3069, 0.63], ["N", 0.1729, 0.8438, 0.9614], ["O", 0.2795, 0.0091, 0.8708], ["Ga", 0.1716, 0.9357, 0.7819], ["O", 0.6739, 0.8623, 0.9624], ["Ga", 0.3125, 0.6415, 0.7093], ["O", 0.1746, 0.3963, 0.8579], ["O", 0.4764, 0.0024, 0.6154], ["N", 0.0485, 0.9747, 0.7553], ["O", 0.6894, 0.6269, 0.6582], ["O", 0.597, 0.1406, 0.6703], ["Ga", 0.093, 0.7604, 0.8333], ["O", 0.816, 0.4616, 0.6557], ["N", 0.8867, 0.3438, 0.7031], ["La", 0.651, 0.8409, 0.878], ["O", 0.4439, 0.8051, 0.7317], ["Ga", 0.9381, 0.4362, 0.8006], ["O", 0.3359, 0.1014, 0.7874], ["O", 0.8698, 0.8822, 0.8594], ["O", 0.6702, 0.3433, 0.9593], ["O", 0.0275, 0.502, 0.6132], ["O", 0.0509, 0.7052, 0.8699], ["Ga", 0.5302, 0.4925, 0.8828], ["O", 0.4307, 0.3131, 0.8697], ["O", 0.518, 0.97, 0.7913], ["La", 0.3004, 0.4344, 0.7642], ["N", 0.1, 0.9149, 0.8181], ["Ga", 0.0267, 0.8566, 0.7223], ["O", 0.4875, 0.4708, 0.6171], ["N", 0.0726, 0.9177, 0.9144], ["O", 0.3895, 0.397, 0.8044], ["La", 0.5589, 0.2343, 0.7767], ["O", 0.5881, 0.7239, 0.6959], ["Ga", 0.1891, 0.6899, 0.9475], ["Ga", 0.1715, 0.8533, 0.8924], ["Ga", 0.213, 0.8154, 0.6839], ["O", 0.6345, 0.2867, 0.8227], ["Ga", 0.9596, 0.9575, 0.8262], ["O", 0.6412, 0.4857, 0.771], ["N", 0.8222, 0.1903, 0.6182], ["O", 0.6979, 0.8046, 0.7514], ["Ga", 0.2245, 0.3505, 0.6874], ["La", 0.6649, 0.179, 0.923], ["N", 0.1533, 0.307, 0.6167], ["Ga", 0.1712, 0.481, 0.6296], ["Ga", 0.7844, 0.5273, 0.7481], ["N", 0.991, 0.9895, 0.962], ["O", 0.882, 0.2847, 0.8263], ["O", 0.3362, 0.298, 0.6676], ["O", 0.0842, 0.1724, 0.7016], ["La", 0.8053, 0.5051, 0.8626], ["O", 0.1513, 0.8443, 0.6133], ["O", 0.2606, 0.9753, 0.6631], ["La", 0.2918, 0.1812, 0.8297], ["Ga", 0.6264, 0.8536, 0.7227], ["Ga", 0.3436, 0.3517, 0.9475], ["O", 0.2142, 0.9142, 0.716], ["O", 0.8519, 0.9997, 0.9094], ["Ga", 0.8551, 0.3793, 0.6269], ["Ga", 0.6324, 0.1472, 0.6333], ["Ga", 0.8637, 0.8896, 0.7678], ["O", 0.4265, 0.1103, 0.9188], ["O", 0.3294, 0.1597, 0.6133], ["Ga", 0.3496, 0.0128, 0.9509], ["O", 0.8223, 0.6448, 0.6124], ["Ga", 0.072, 0.6401, 0.7556], ["Ga", 0.7055, 0.2002, 0.844], ["O", 0.084, 0.3897, 0.9106], ["O", 0.7487, 0.5299, 0.7103], ["Ga", 0.9657, 0.1432, 0.6273], ["O", 0.1471, 0.5664, 0.7311], ["La", 0.2758, 0.6209, 0.8748], ["N", 0.9016, 0.4499, 0.7626], ["N", 0.2148, 0.7788, 0.7768], ["Ga", 0.2406, 0.6461, 0.803], ["O", 0.9924, 0.0039, 0.6111], ["O", 0.9494, 0.7039, 0.7466], ["O", 0.65, 0.584, 0.8533], ["O", 0.05, 0.5149, 0.9612], ["O", 0.3091, 0.1595, 0.9639], ["Ga", 0.1463, 0.2918, 0.8901], ["Ga", 0.9014, 0.0272, 0.6931], ["Ga", 0.9795, 0.9739, 0.8889], ["O", 0.6615, 0.4904, 0.9073], ["Ga", 0.9821, 0.3719, 0.7358], ["Ga", 0.3425, 0.165, 0.8931], ["O", 0.4927, 0.7345, 0.8402], ["Ga", 0.4063, 0.8327, 0.7668], ["La", 0.9488, 0.8284, 0.6437], ["N", 0.255, 0.2485, 0.9162], ["O", 0.6536, 0.8254, 0.6153], ["La", 0.3915, 0.1526, 0.7005], ["Ga", 0.989, 0.8176, 0.9479], ["Ga", 0.1207, 0.1531, 0.7389], ["Ga", 0.6846, 0.508, 0.9447], ["O", 0.325, 0.4838, 0.7142], ["O", 0.3238, 0.6367, 0.6149], ["O", 0.0621, 0.2755, 0.7517], ["O", 0.7491, 0.0343, 0.7099], ["O", 0.0617, 0.1493, 0.8162], ["Ga", 0.8919, 0.5058, 0.6898], ["O", 0.1919, 0.468, 0.6662], ["Ga", 0.0317, 0.3465, 0.9464]]}, "definitions": "The barrier for holes is the channel's valence edge less the insulator's, and that for electrons is the insulator's conduction edge less the channel's. By our own rule, the glass's valence edge passes over one filled level for every 20 anions, which in oxides usually puts it 0.2 to 0.7 eV under the highest, and with nitrogen can put it further. Its conduction edge passes over up to as many empty levels that are spread over fewer than ten atoms.", "run_times": ["r²SCAN and HSE06 on the channel's crystal (4 atoms): 11 s on 16 vCPUs (Intel Xeon).", "melt, quench and vibrations of the glass with PET-MAD, 6 runs (118 atoms): 1,920 to 2,271 s each on 4 vCPUs (AMD EPYC).", "r²SCAN relaxation of the glass in the DFT code, 6 runs (118 atoms): 245 to 579 s each on 16 vCPUs (AMD EPYC, Intel Xeon).", "levels of the glass in the DFT code, once with HSE06 and twice with dielectric-dependent PBE0, 6 runs (118 atoms): 449 to 934 s each on 16 vCPUs (AMD EPYC, Intel Xeon).", "melt and quench of the insulator on the channel with PET-MAD, 10 runs (306 atoms): 1,355 to 2,861 s each on 16 vCPUs (AMD EPYC).", "r²SCAN relaxation of the stack in the DFT code, 10 runs (396 atoms): 473 to 1,225 s each on 16 vCPUs (AMD EPYC, Intel Xeon)."]}